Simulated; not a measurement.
{"film": "amorphous In–Zn oxide (In:Zn = 1:2)", "defect": "one H in an oxygen vacancy", "method": "Plane-wave PAW DFT in VASP 6.6.1, with the potentials In_d, Ga_d_GW, Zn, O and H, at 450 eV, in a periodic amorphous cell of about 72 metal atoms, made self-consistent at the one k-point (¼, ¼, ¼). Each run begins with a rough one in PBEsol, which in a charged cell gives a BRMIX warning, as it starts from neutral atoms. Every run is a single point at a structure that r²SCAN relaxed in our DFT code, in a cell that a learned potential had quenched. A defect's structure is a minimum from a search about one site. It needn't be the lowest there, nor its charge the stable one. The cell has one defect for about 100 O, and a uniform background cancels any charge. Its O are matched to the perfect film's by the least movement, which also names any vacant site, and a distance from the defect is from the nearest of that site and its H. r²SCAN and LAK are meta-GGAs, and HSE06 is a screened hybrid. A quadrupole coupling, as NMR sees it, is C_Q = eQV_zz/h, where V_zz is the largest principal value in size of the electric field gradient at the nucleus, with the atoms at rest and no spin. η is that tensor's asymmetry, from 0 to 1, and near 1 the sign of C_Q means little. Q is 2.85783 for ²H, −25.58 for ¹⁷O, 772 for ¹¹⁵In, 107 for ⁷¹Ga and 122 for ⁶⁷Zn, in mb (Pyykkö, Mol. Phys. 116, 1328, 2018), the last good to 8%. The cores are frozen, so their polarisation is left out. The atoms described are any H, any hydroxyl's O, the nearest metal to any H on metal and, where electrons are trapped, the nearby metal or pair of metals whose spheres gain most s electrons in r²SCAN. Beside an H, those must also match the metals that hold the electrons in our DFT code. If that leaves no O or no metal, the most changed one is added, which is that within 4 Å whose 1s level the defect moves most, up or down. In, Ga and Zn count as bonded to O within 2.65, 2.35 and 2.5 Å, and to H within 2.45, 2.2 and 2.25, and H to O within 1.3.", "film's_making": "The film is modelled by 7 cubic, periodic and stoichiometric cells of 156 atoms, with no surface and no hydrogen of their own. A learned potential cooled each from a melt, at 10 K/ps from 1,900 to 700 K, at no pressure. 1 more of this film's cells was dropped for beginning to crystallise. r²SCAN relaxed the cells to zero pressure, though a cube keeps a shear stress of about 1 GPa, and aged them: it put a vacancy (neutral, and +2) or a proton at each O, or a hydride beside each metal atom, relaxed, undid that and relaxed again, and kept any form that was over 0.04 eV lower with no O–O or metal–metal bond. A wider search can still find lower ones. A sputtered or ALD film isn't made so, and its structure may differ.", "known_errors": "Against PySCF's r²SCAN with all electrons in 11 small molecules, the gradients at In, Ga and Zn were on average 10 to 12% too small with the usual potentials, and 2 to 4% with semicore ones, which free the next s and p shells. With either they were about 4% too small at O, and 3% too large at H. In four cells of amorphous InGaZnO₄, semicore potentials raised In's by 10%, Ga's by 9% and Zn's by 4%. No value here is corrected for that. In five defects' cells with the usual potentials, a cutoff of 600 eV or four k-points moved an element's in r²SCAN by under 1% on average. No larger cell was tried, and no second code has repeated a film.", "lab_check": "Against seven measured couplings of Zn, Ga and O in crystalline oxides and hydroxides, r²SCAN's median miss was 20%, which misses our bar of 15%, LAK's 20% and HSE06's 18%. r²SCAN's were 20 to 26% too small at three Ga, 43% at the one Zn, and up to 17% too large at three O. With semicore potentials, which we tried afterwards, its median miss was 18%. We found none at In or H, or in a film.", "series": "Quadrupole couplings: single H atoms in oxygen vacancies in amorphous In–Zn oxide (In:Zn = 1:2)", "cell": {"name": "cell 4, site 146", "atoms_with_no_defect": "In24 Zn48 O84", "side_Å": 12.48, "film's_density_g/cm³": 6.17}, "charge": "−1", "hydrogen_is": "H on metal", "metals_about_the_vacant_site_in_the_perfect_film": "In2Zn", "atoms_within_4_Å_of_the_defect_or_described_below,_by_their_numbers_in_this_cell,_xyz_in_Å": "the vacant site: -1.52 0.23 2.05; H 155: 0.00 0.00 0.00; Zn 51: 0.11 -0.98 -1.30; Zn 66: -0.71 1.46 2.80; In 13: -2.94 0.97 1.42; In 17: 1.49 0.12 1.08; In 20: -1.33 -1.52 2.63; Zn 27: 0.01 2.25 -0.60; O 127: 0.63 2.02 1.40; O 142: 0.10 1.22 -2.28; O 77: -1.77 -1.30 -1.65; O 92: 0.80 -1.52 2.19; O 138: -3.09 -2.04 1.56; O 84: 0.63 -2.77 -0.58; O 128: 0.16 0.81 4.41; O 153: -1.98 2.23 -0.20; O 96: 3.15 -0.34 -0.19; O 136: -4.66 0.08 2.80; O 101: 1.64 -1.24 -2.58; O 115: -1.26 -1.71 4.74; O 116: -3.93 0.08 -0.28; O 145: -1.08 3.19 3.67; Zn 41: -2.94 1.24 -1.60; O 82: -4.04 2.79 1.87; Zn 25: 0.74 -3.41 1.20; Zn 43: 2.96 -2.01 -1.34; In 8: -3.27 -2.08 -0.51; O 151: 2.97 0.65 2.44; Zn 70: -5.00 -1.70 1.97; Zn 32: -4.50 -0.41 4.63; Zn 67: -2.82 3.89 2.95; O 74: -0.74 -3.66 2.55", "about_this_form": ["Its H is bonded as at charge +1, and metals nearby trap the two further electrons. Except in Ga-rich films with no In, such forms nearly always lie over their site's form at +1 in HSE06, even with the Fermi level at the conduction edge."], "nuclei": [{"nucleus": "²H of atom 155", "is": "an H on metal", "neighbours_(and_how_many_O_each_metal_has)": "Zn at 1.63 Å (4 O), In at 1.84 Å (4 O); nearest O at 2.54 and 2.59 Å", "C_Q_MHz": {"r²SCAN": 0.058, "LAK": 0.06, "HSE06": 0.059}, "η": {"r²SCAN": 0.51, "LAK": 0.51, "HSE06": 0.51}}, {"nucleus": "¹⁷O of atom 142", "is": "the most changed O within 4 Å", "neighbours_(and_how_many_O_each_metal_has)": "Zn at 1.97 Å (4 O), Zn at 2.06 Å (5 O), In at 2.17 Å (6 O), Zn at 2.41 Å (4 O)", "from_the_defect_Å": 2.59, "in_the_perfect_film": "Zn at 1.92 Å (4 O), Zn at 1.93 Å (4 O), In at 2.25 Å (5 O), In at 2.58 Å (6 O)", "moved_from_there_Å": 1.5, "in_the_perfect_film_in_r²SCAN": {"C_Q_MHz": 3.14, "η": 0.54}, "C_Q_MHz": {"r²SCAN": -3.16, "LAK": -3.06, "HSE06": -3.27}, "η": {"r²SCAN": 0.81, "LAK": 0.79, "HSE06": 0.82}}, {"nucleus": "⁶⁷Zn of atom 51", "is": "the nearest metal to an H on metal", "neighbours": "O at 1.94, 1.99, 2.01 and 2.41 Å; H at 1.63 Å; nearest metal In at 2.95 Å", "from_the_defect_Å": 1.63, "in_the_perfect_film": "O at 1.88, 1.92, 1.97 and 2.07 Å; nearest metal In at 2.96 Å", "moved_from_there_Å": 0.1, "in_the_perfect_film_in_r²SCAN": {"C_Q_MHz": 30.5, "η": 0.7}, "C_Q_MHz": {"r²SCAN": -8.7, "LAK": -8.9, "HSE06": -8.9}, "η": {"r²SCAN": 0.75, "LAK": 0.71, "HSE06": 0.72}}, {"nucleus": "¹¹⁵In of atom 13", "is": "a metal with a share of the trapped electrons", "neighbours": "O at 2.16, 2.18, 2.27 and 2.38 Å; nearest metal Zn at 2.67 Å", "from_the_defect_Å": 1.72, "in_the_perfect_film": "O at 2.03, 2.09, 2.11, 2.21 and 2.28 Å; nearest metal Zn at 2.92 Å", "moved_from_there_Å": 0.33, "s_electrons_gained_in_r²SCAN": 0.1, "in_the_perfect_film_in_r²SCAN": {"C_Q_MHz": 124, "η": 0.68}, "C_Q_MHz": {"r²SCAN": -211, "LAK": -225, "HSE06": -224}, "η": {"r²SCAN": 0.17, "LAK": 0.18, "HSE06": 0.17}}], "other_atoms_within_4_Å": {"columns": "the atom (and its neighbours), its distance from the defect in Å, C_Q in MHz in the perfect film in r²SCAN, the same here in r²SCAN, LAK and HSE06, and η here in r²SCAN", "rows": ["Zn 66 (3 O, was 4 O) 1.66 18.9 -9.5 -9.4 -9.5 0.81", "In 17 (4 O and 1 H, was 5 O) 1.84 100 -188 -189 -198 0.55", "In 20 (4 O, was 5 O) 1.85 -235 -130 -126 -139 0.48", "Zn 27 (4 O) 2.33 -18.0 -15.8 -16.2 -16.5 0.51", "O 127 (InZn3) 2.54 -1.40 1.24 1.20 1.16 0.11", "O 77 (In2Zn, was In2Zn2) 2.74 -3.17 4.73 4.47 4.92 0.87", "O 92 (In2Zn2) 2.79 2.35 2.43 -2.24 2.60 0.94", "O 138 (In2Zn) 2.80 5.29 5.72 5.41 5.94 0.72", "O 84 (InZn2) 2.90 2.93 3.18 2.93 3.39 0.54", "O 128 (InZn3) 2.96 2.23 -2.70 -2.58 -2.72 0.52", "O 153 (InZn3) 2.99 -2.80 -2.40 -2.32 -2.44 0.84", "O 96 (In2Zn2) 3.17 0.76 0.97 0.99 0.98 0.94", "O 136 (InZn3) 3.23 2.47 2.38 2.23 2.49 0.42", "O 101 (In2Zn2) 3.29 -2.05 1.25 1.14 1.36 0.79", "O 115 (InZn3) 3.32 -2.55 -2.89 -2.72 -3.06 0.54", "O 116 (In2Zn2) 3.35 1.94 1.64 1.61 1.69 0.72", "O 145 (InZn3) 3.40 2.88 2.59 -2.46 2.72 0.96", "Zn 41 (4 O, was 5 O) 3.57 -12.7 -16.7 -17.0 -17.5 0.44", "O 82 (InZn3) 3.60 2.11 2.33 2.15 2.45 0.38", "Zn 25 (5 O) 3.69 -28.7 24.5 25.0 24.9 0.91", "Zn 43 (4 O) 3.82 19.8 -20.3 -20.8 -20.9 0.57", "In 8 (5 O) 3.86 225 189 188 201 0.43", "O 151 (In2Zn) 3.90 3.03 3.02 2.84 3.19 0.79", "Zn 70 (4 O) 3.97 17.9 16.9 17.2 17.0 0.65", "Zn 32 (3 O) 3.99 52.1 48.7 49.8 49.5 0.05", "Zn 67 (4 O) 3.99 18.4 18.2 18.5 18.5 0.18", "O 74 (In2Zn2, was In2Zn3) 4.00 2.63 2.22 2.16 2.29 0.60"]}, "run_times": ["r²SCAN ground state, with core levels and field gradients, in VASP, 2 runs (156 atoms): 409 to 675 s each on 16 vCPUs (AMD EPYC, Intel Xeon).", "LAK ground state, with core levels and field gradients, in VASP (156 atoms): 840 s on 16 vCPUs (AMD EPYC).", "HSE06 ground state, with core levels and field gradients, in VASP (156 atoms): 2,222 s on 16 vCPUs (AMD EPYC)."]}